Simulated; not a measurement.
{"formula": "Au8InSb2", "space_group": "P-1", "property": "orbital make-up of the electronic states", "method": {"name": "r²SCAN, with Löwdin's projections of the states", "program": "our DFT code", "known_error": "In our tests on 61 crystals, our DFT code and VASP agreed within 0.05 eV on a centre and 1 point on a share nine times in ten, but another choice of orbitals often changes a share by 10 to 60% of itself, and typically moves a centre by 0.1 eV, or by 0.3 for an early metal's d and 0.7 for a metal's p."}, "notes": ["Our DFT code projects the states on free atoms' orbitals, made orthogonal by Löwdin's method, and our own script averages over energy, so counts and shares are approximate.", "A shell's centre is the mean energy of the middle 80% of its filled states, over all its element's atoms, and its marks are the means around their 10% and 90% points. Its count includes its share of the bonds, so a formally empty shell has one too.", "Energies are from the Fermi level, and states are counted down to −12 eV, or −17 for In 5s, In 5p, Sb 5s and Sb 5p. A shell may have gaps between its marks, so its centre is a mean and needn't be a level. Weight in a distant band can pull a mark far out, and the centre too.", "Densities of states are of both spins, and are converged to about 5%, except beside narrow peaks and in dips. Those at the Fermi level are averaged over about 0.1 eV, so beside a steep edge they take in its tail.", "The rest of the states lies in shells that aren't named, such as most elements' outer s, or in no orbital, as between the atoms. Most metals' empty p shells aren't projected on, so their neighbours' counts and shares take in part of that weight.", "These states are calculated without spin–orbit coupling, which would split Au 5d, In 5p and Sb 5p."], "values": {"filled_shells": {"Au 5d": {"electrons_per_atom": 9.7, "centre_eV": -4.56, "lower_mark_eV": -6.3, "upper_mark_eV": -2.8}, "In 5s": {"electrons_per_atom": 1.7, "centre_eV": -4.61, "lower_mark_eV": -7.6, "upper_mark_eV": -0.9}, "In 5p": {"electrons_per_atom": 1.7, "centre_eV": -4.05, "lower_mark_eV": null, "upper_mark_eV": -0.7}, "Sb 5s": {"electrons_per_atom": 1.8, "centre_eV": -9.52, "lower_mark_eV": -11.2, "upper_mark_eV": -2.4}, "Sb 5p": {"electrons_per_atom": 3.4, "centre_eV": -3.92, "lower_mark_eV": -7.0, "upper_mark_eV": -0.7}}, "states_at_the_fermi_level_per_eV_per_atom": 0.31, "mean_states_per_eV_per_atom_in_ranges_from_the_fermi_level": {"−1.5 to 0 eV": 0.35, "−0.3 to 0 eV": 0.29, "0 to 0.3 eV": 0.32, "0 to 1.5 eV": 0.33}, "shares_at_the_fermi_level_percent": {"Sb 5p": 26, "Au 5d": 21, "In 5p": 10, "Sb 5s": 5, "In 5s": 4, "the rest": 35}, "states_at_the_fermi_level_per_eV_per_atom_of_its_element": {"Au 5d": 0.088, "In 5s": 0.14, "In 5p": 0.34, "Sb 5s": 0.083, "Sb 5p": 0.44}}, "structure": {"cell": {"a": 5.5, "b": 5.71, "c": 8.149, "alpha": 84.12, "beta": 85.71, "gamma": 64.71}, "sites": [["Au", "2i", 0.0689, 0.1957, 0.6641], ["Au", "2i", 0.1848, 0.6491, 0.6587], ["Au", "2i", 0.3636, 0.9166, 0.3921], ["Au", "2i", 0.3746, 0.2535, 0.9162], ["In", "1a", 0, 0, 0], ["Sb", "2i", 0.3465, 0.371, 0.2306]], "relaxed_in": "r²SCAN", "starting_structure": "a calculated one from the Alexandria database"}, "ground_state": {"method": "r²SCAN", "program": "our DFT code", "energy_above_hull_meV_per_atom": 64, "magnetic_order": "none"}, "notes_on_the_results": {"notes": ["Part of In 5p lies far down, among the s bands, which pull its lower mark down to −8.6 eV, so that isn't given as a value.", "Within 1.5 eV of the Fermi level the density of states, per eV and atom and averaged over about 0.1 eV, is highest (0.46) at −1.45 eV. Within 1.5 eV of the Fermi level it is lowest (0.26) at −0.40 eV."]}, "run_times": {"this_property": ["Our DFT code, r²SCAN single point with density of states (11 atoms, 245 k-points, 1,352-point k-mesh for the density of states): 3.0 min on 16 vCPUs (Intel Xeon)."]}}